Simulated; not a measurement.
{"formula": "HfCr6Ge6", "space_group": "Amm2", "property": "relaxed structure and formation energy", "method": {"name": "r²SCAN", "program": "dft", "known_error": "On magnetic metals in our tests, it missed measured formation enthalpies by 0.08 eV per atom and volumes by 2% on average. Its competing phases and elements may have used any of our builds. Put on one zero, their energies agreed within 0.13 meV per atom in nine of ten, but about one magnetic run in fifty ended in another state."}, "notes": ["A learned potential took the relaxation's first steps, and DFT finished it. No distortion of lower symmetry was looked for, except any that an order of spins or orbitals brings, so the crystal may be unstable against one.", "The values with spin–orbit coupling rest on a further run, with no atom moved and the spins started along c. All the others leave it out.", "The hull is built from a list of measured and predicted phases of these elements, in the same method. Most of those were relaxed by a learned potential and then loosely by DFT, which in a few left the potential's cell as it was.", "In our tests the cohesive energies of 22 transition metals missed by 0.4 eV per atom on average, and a compound carries its elements' errors in proportion.", "The states at the Fermi level are averaged over about 0.1 eV.", "A label such as Cr1 counts that element's sites, in the structure's order.", "The formation energy is relative to hcp Hf, antiferromagnetic bcc Cr and diamond Ge.", "r²SCAN puts the magnetic metals Cr, Fe and Co too low in energy beside many of their compounds, so one that has been made can seem unstable, most of all where that element is among its competing phases. In our tests, the formation energies of CoSb, Co₂P, Zr₂Co, HfCo₂, FeGe, FeSi and Cr₃Si lay about 0.1 to 0.2 eV per atom above measured ones, but those of Pt's alloys with Cr or Fe (CrPt₃, FePt, FePt₃ and Fe₃Pt) lay about as far below.", "A non-collinear magnetic order, of which none was calculated, may be lower.", "r²SCAN can give a metal moments that are too large, or that the real one lacks, and can choose the wrong order."], "values": {"formation_energy_eV_per_atom": -0.116, "energy_above_hull_meV_per_atom": 14, "cohesive_energy_eV_per_atom": 4.01, "band_gap_eV": 0.0, "states_at_fermi_level_per_eV_per_atom": 0.49, "unenhanced_sommerfeld_coefficient_mJ_per_K2_per_mol_of_atoms": 1.15, "density_g_per_cm3": 7.92, "volume_Å3_per_atom": 14.94, "magnetic_order": "antiferromagnetic", "kind_of_order_is_decided_in_this_method": true, "net_moment_μB_per_formula_unit": 0.0, "formation_energy_with_spin_orbit_eV_per_atom": -0.115, "band_gap_with_spin_orbit_eV": 0.0, "states_at_fermi_level_with_spin_orbit_per_eV_per_atom": 0.49, "dimensions_of_bonding": 3, "is_polar": true, "nearest_neighbours_Å": {"Cr–Cr": 2.5, "Cr–Ge": 2.53, "Ge–Ge": 2.63, "Hf–Ge": 2.81}, "neighbours": {"Hf": "8 Ge at 2.81 to 3.07 Å and 12 Cr (2 at 3.24, 4 at 3.33 and 6 at 3.35 Å)", "Cr1": "4 Cr (2 at 2.50 and 2 at 2.75 Å), 6 Ge at 2.54 to 2.70 Å and 2 Hf at 3.24 and 3.35 Å [distorted icosahedron]", "Cr2": "4 Cr (1 at 2.50, 2 at 2.58 and 1 at 2.75 Å), 6 Ge at 2.53 to 2.76 Å and 2 Hf at 3.33 and 3.35 Å [distorted icosahedron]", "Ge1": "3 Ge (1 at 2.63 and 2 at 3.11 Å), 6 Cr (1 at 2.68, 3 at 2.70 and 2 at 2.76 Å) and 1 Hf at 2.81 Å", "Ge2": "6 Cr (2 at 2.53, 2 at 2.54 and 2 at 2.58 Å), 3 Hf (1 at 2.91, 1 at 3.04 and 1 at 3.07 Å) and 3 Ge (1 at 2.99 and 2 at 3.02 Å)", "Ge3": "6 Cr (4 at 2.55 and 2 at 2.58 Å) and 5 Ge (1 at 2.96, 2 at 3.04 and 2 at 3.11 Å)"}, "lowest_mixture_of_other_formulas": [{"formula": "Cr5Ge3", "space_group": "I4/mcm", "share_of_atoms": 0.615, "formation_energy_eV_per_atom": -0.012, "structure_is_from": "the Materials Project"}, {"formula": "HfCrGe2", "space_group": "Pbam", "share_of_atoms": 0.308, "formation_energy_eV_per_atom": -0.4, "structure_is_from": "the Materials Project"}, {"formula": "Ge", "share_of_atoms": 0.077}], "energy_above_that_mixture_meV_per_atom": 14}, "structure": {"cell": {"a": 8.253, "b": 9.136, "c": 5.152}, "sites": [["Hf", "2a", 0, 0, 0], ["Cr", "4c", 0.2487, 0, 0.486], ["Cr", "8f", 0.2501, 0.2435, 0.2668], ["Ge", "4c", 0.3408, 0, 0.984], ["Ge", "4d", 0, 0.1637, 0.5146], ["Ge", "4e", 0.5, 0.1618, 0.5175]], "relaxed_in": "r²SCAN", "before_relaxation": {"source": "a calculated one, made by putting other elements into a structure from the Materials Project or the Crystallography Open Database and relaxing it with the learned potential PET-OMat", "space_group": "P6/mmm", "cell": {"a": 5.047, "c": 8.259}, "sites": [["Hf", "1a", 0, 0, 0], ["Cr", "6i", 0.5, 0, 0.2481], ["Ge", "2c", "1/3", "2/3", 0], ["Ge", "2d", "1/3", "2/3", 0.5], ["Ge", "2e", 0, 0, 0.3429]]}}, "notes_on_the_results": {"notes": ["The crystal's relaxation began in space group P6/mmm with 13 atoms in the primitive cell, and didn't keep that symmetry.", "No other structure of this formula was found to lie lower."]}, "run_times": {"relaxation_and_ground_state": ["r²SCAN single point, 2 runs (13 atoms): 7 s (75 k-points, spin-polarised) and 27 s (600 k-points) on 4 vCPUs.", "r²SCAN relaxation, 2 runs (13 atoms, 320 k-points, spin-polarised, 5 steps): 22 to 27 s each on 16 vCPUs.", "r²SCAN single point, 40 runs: from 8 s (13 atoms, 320 k-points, light settings) to 5.8 min (26 atoms, 256 k-points, spin-polarised, light settings) on 4 vCPUs, summing to 55 min.", "r²SCAN single point, 2 runs (13 atoms, spin-polarised, light settings): 48 s (320 k-points) and 70 s (384 k-points) on 4 vCPUs (Intel Xeon).", "r²SCAN relaxation, 5 runs (spin-polarised): from 14 s (13 atoms, 245 k-points, 7 steps) to 93 s (26 atoms, 120 k-points, 9 steps) on 16 vCPUs (AMD EPYC), summing to 3.7 min.", "r²SCAN relaxation, 4 runs (13 atoms, spin-polarised): from 50 s (600 k-points, 5 steps) to 66 s (180 k-points, 4 steps) on 4 vCPUs, summing to 3.8 min.", "r²SCAN relaxation, 2 runs (spin-polarised): 5 s (13 atoms, 245 k-points, 7 steps) and 11 s (26 atoms, 192 k-points, 9 steps) on one H100 GPU.", "r²SCAN single point with band energies (26 atoms, 224 k-points, bands at 135 k-points, spin-polarised): 2.4 min on 16 vCPUs (AMD EPYC).", "r²SCAN single point with density of states (26 atoms, 54 k-points, 432-point k-mesh for the density of states, spin-polarised): 3.6 min on 4 vCPUs (Intel Xeon 6975P-C).", "r²SCAN+SOC single point with density of states (26 atoms, 54 k-points, 432-point k-mesh for the density of states): 9 s on one H100 GPU.", "Together these used 6.1 vCPU-hours and 25 s of an H100."]}}